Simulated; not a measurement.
{"property": "binding of a point defect to a dislocation", "host": "SiC", "host_structure": "4H", "dislocation": "Frank partial of vacancy type", "burgers_vector": "1/4[0001], 2.52 Å long", "line": "⟨11-20⟩", "fault_plane": "(0001)", "core": "Si core", "form": "a bonding that a classical potential proposed, split or spread over 6 Å", "defect": "interstitial B", "series": ["Interstitials at the Frank partial of vacancy type (Si core) in 4H-SiC, by defect", "Interstitial B at the dislocations of 4H-SiC, by dislocation"], "definition": "The defect's energy in the perfect crystal less that at its best place found at the core, each over the same cell without it, so that a positive value means attraction. The defect is defined by the atoms added and removed, and may take any shape. The main value has the Fermi level at the middle of each method's own gap, and on each side the charge that HSE06 makes stable there, among those found. The cores' own bands keep their filling.", "cell": "A periodic cell of 720 atoms, 12.3 Å long along the line, has two straight dislocations of opposite sign, joined by a ribbon of Frank stacking fault. Each lies 16 Å from the nearest other, and the cell was strained to cancel its mean stress, except along the line. The two cores are chemically unlike. One dislocation takes the defect.", "method": "Plane-wave PAW DFT in our DFT code, at 0 K, with no vibrations or spin–orbit coupling. Every run has a cutoff of 330 eV (the middle of its fade, and below the program's default for many elements) and Gaussian smearing of 0.01 eV. r²SCAN relaxed the structures, at its own lattice. The values in HSE06 and a dielectric-dependent r²SCAN hybrid (15.1% exact exchange, which is 1/ε∞ in r²SCAN) are single points on those. Each supercell's energy follows our DFT code's search for lower electronic states, magnetic ones included. The reference is a perfect supercell of 768 atoms with the same length along the line. Forces are under 0.02 eV/Å, at the k-point (¼, ¼, ¼). Charged cells have Kumagai and Oba's correction, with r²SCAN's static permittivity (a mean of 10.0), and the two cells are aligned by the potential at the atoms farthest from the cores. A charge counts only where our own test finds its carriers bound to the defect, and not spread through the cell or along a core. A carrier that only a hybrid's own relaxation would trap is missed.", "search": "At the core the learned potential PET-MAD made 96 relaxations, from unlike hollows and other places and from random leaps. At each charge of the main search another learned potential relaxed 76 starts. In 448 more in all, the interstitial had changed places with a near atom. DFT relaxed 38 structures: the lowest of those, and at other charges its own lowest and some with a bond opened. The perfect crystal was searched likewise, with 35 in DFT.", "known_errors": "This kind of calculation missed its small check against measurements. In Si, r²SCAN binds neutral O 44% and neutral B 90% more strongly than measured, and neutral Au 53% more weakly, though measurements average over sites. A weaker check of sites, mostly against images of nitride alloys, passed with 9 of 10: in eight cases in GaN, AlN and diamond (four from one experiment) r²SCAN puts the solute on the observed side of the core, as its size alone would, and in GaN it picks the dislocation that gathers more Al, but not the one that gathers more Mg. Binding energies in other hosts, and the charge levels, are unchecked. In 15 repeats, a cell with 1.8 times the atoms changed r²SCAN's binding by 0.025 eV (3%) on average, and by up to 0.08 eV (20%) for a charged dopant in GaAs. In 5, a longer line changed it by 0.016 eV (1%) on average. In 29 random cases, two searches from different seeds, one twice as wide and neither with exchanges of atoms, gave main values within 0.05 eV in 25. For a vacancy and an interstitial in SiC they differed by 0.6 and 0.7 eV (19 and 66%). In 6 cases the energy at some charge differed by over 0.1 eV, so the other charges and the levels are less sure. On 67 bindings in 14 semiconductors, r²SCAN in VASP differed by 0.024 eV (2%) on average, and at most by 0.18 eV (43%), for Cu in InP. That leaves out five in which VASP ended in another spin state, and those in which it gave no value. In 58 tests of r²SCAN, PBEsol and RPBE on small cells, these settings gave forces within 0.5% of those at 600 eV with the default cores.", "doubts": ["Some of these results are doubtful; see the notes after them."], "charge": {"at_the_core": 1, "in_the_perfect_crystal": 1}, "binding_energy_eV": {"r²SCAN": 3.96, "HSE06": 3.89, "dielectric-dependent r²SCAN hybrid": 4.01}, "by_charge": {"+3": {"r²SCAN at the core": "2 C + 2 Si at 1.65–2.06 Å, 0.0 μB, but not stable while the clean core is neutral, so the core itself may hold these carriers"}, "+2": {"r²SCAN at the core": "2 C + 2 Si at 1.64–2.04 Å, 1.0 μB", "r²SCAN in the perfect crystal": "3 C at 1.67 Å, 1.0 μB", "binding_eV": {"r²SCAN": 3.23, "HSE06": 3.1}}, "+1": {"r²SCAN at the core": "2 C + 2 Si at 1.65–1.98 Å, 0.0 μB", "r²SCAN in the perfect crystal": "3 C at 1.74 Å, 0.0 μB", "binding_eV": {"r²SCAN": 3.96, "HSE06": 3.89}}, "0": {"r²SCAN at the core": "1 C at 1.52 Å, 1.0 μB", "r²SCAN in the perfect crystal": "1 C + 1 Si at 1.39–1.87 Å, 1.0 μB", "binding_eV": {"r²SCAN": 4.97}}, "−1": {"r²SCAN at the core": "1 C + 3 Si at 1.63–2.01 Å, 0.0 μB", "r²SCAN in the perfect crystal": "1 C + 1 Si at 1.45–1.88 Å, 0.0 μB", "binding_eV": {"r²SCAN": 5.64, "HSE06": 5.65}}, "−2": {"r²SCAN at the core": "1 C + 3 Si at 1.62–2.01 Å, 1.0 μB, but not stable while the clean core is neutral, so the core itself may hold these carriers", "r²SCAN in the perfect crystal": "leaves electrons in a band"}, "−3": {"r²SCAN at the core": "1 C + 3 Si at 1.63–2.02 Å, 0.0 μB, but not stable while the clean core is neutral, so the core itself may hold these carriers", "r²SCAN in the perfect crystal": "leaves electrons in a band"}}, "by_place": {"about": "r²SCAN's binding at each unlike place that it relaxed, with the charge +1 there and in the perfect crystal.", "columns": ["x from the core's middle (Å)", "y", "the clean site's volume (% over the crystal's)", "nearest atoms", "binding (eV)"], "rows": [[-2.4, 0.7, 4.9, "2 C + 2 Si at 1.65–1.98 Å", 3.96], [-1.3, 1.2, 9.1, "1 C at 1.51 Å", 3.67], [0.0, 0.8, 9.1, "1 C at 1.53 Å", 3.52], [1.2, 1.8, 7.6, "1 C + 3 Si at 1.63–1.99 Å", 3.24]]}, "structures_in_r²SCAN": {"about": "Of the main states. Atoms are given in Å from the guest, with z along the line, and at the core y normal to (0001). The crystal's nearest neighbours are 1.89 Å apart. An interstitial's clean site is the six nearest atoms of the clean cell. A Löwdin charge depends on its basis, and suits only a comparison of the two places.", "clean_core": {"period_ang": 3.08, "in_6.16_ang_of_line": {"rings_of_3_4_5_or_7_atoms": {"5": 6, "7": 10}, "atoms_without_their_four_usual_neighbours": {"Si bonded to 3 C and 1 Si": 8}}, "shortest_and_longest_bonds_ang": {"Si–C": [1.82, 2.07], "Si–Si": [2.26, 2.51]}, "least_and_greatest_bond_angle_deg": [85, 136]}, "at_the_core": {"ang_from_the_core's_middle": 2.5, "side": "the extra half-plane's (compressed)", "clean_site's_Voronoi_volume_percent_over_the_crystal's": 4.9, "electron's_potential_energy_at_the_clean_site_over_the_far_atoms'_eV": 0.15, "nearest_atoms": "2 C + 2 Si at 1.65–1.98 Å", "host_atoms_that_moved_over_0.3_bonds": 0, "Lowdin_charge_e": -0.43, "moment_added_to_the_cell_muB": 0.0, "charge_correction_eV": 0.08, "atoms": ["B 0.00 0.00 0.00", "C -1.57 0.45 0.27", "C 0.32 -1.68 0.08", "Si 1.79 0.84 0.02", "Si -0.82 1.10 -1.43", "Si -1.63 -1.42 0.16", "Si -0.60 1.08 1.91", "Si 1.42 -1.50 -1.53", "Si 1.45 -1.50 1.65", "C 2.42 0.07 -1.59", "C 2.53 0.03 1.54", "C 1.87 2.66 0.08", "C -0.74 2.92 -1.39", "C -1.69 0.47 -2.88"]}, "in_the_perfect_crystal": {"nearest_atoms": "3 C at 1.74 Å", "host_atoms_that_moved_over_0.3_bonds": 0, "Lowdin_charge_e": -0.25, "moment_added_to_the_cell_muB": 0.0, "charge_correction_eV": 0.08, "atoms": ["B 0.00 0.00 0.00", "C 1.68 0.43 0.00", "C -0.84 0.44 1.46", "C -0.84 0.44 -1.46", "Si 0.94 1.15 1.64", "Si 0.94 1.15 -1.64", "Si -1.89 1.15 0.00", "Si -0.85 -1.50 1.47", "Si -0.85 -1.50 -1.47", "Si 1.70 -1.50 0.00", "C 0.91 -2.13 1.58", "C 0.91 -2.13 -1.58", "C -1.82 -2.13 0.00"]}}, "notes_on_the_results": {"doubts": ["With the guest taken out again, the dislocation relaxed up to 0.34 eV below the clean cell in r²SCAN. In every method such a fall is taken off the binding of each state whose core has changed in that way, which the main one's hasn't. A state that is only about halfway there is unsure by the whole fall, and a level includes any difference between its two charges' falls."]}, "run_times": ["r²SCAN relaxation of the host alone in the dipole's cell, with a search for lower electronic states, in our DFT code (720 atoms): 504 s on 16 vCPUs (AMD EPYC).", "a search of a defect's sites and shapes, with the learned potential PET-MAD, 2 runs (720 to 768 atoms): 476 to 612 s each on 16 vCPUs (AMD EPYC).", "r²SCAN relaxation of the defect in the dipole's cell, with a search for lower electronic states, in our DFT code, 38 runs (721 atoms): 24 to 135 s each on one H100.", "relaxations with a learned potential, and not DFT, 25 runs (721 to 769 atoms): 12 to 41 s each on one shared H100.", "r²SCAN relaxation of the host after the guest has left, in the dipole's cell, with a search for lower electronic states, in our DFT code, 5 runs (720 atoms): 26 to 35 s each on one H100.", "HSE06 single point of the defect in the dipole's cell, with a search for lower electronic states, in our DFT code, 7 runs (721 atoms): 42 to 55 s each on one H100.", "HSE06 single point of the host alone in the dipole's cell, with a search for lower electronic states, in our DFT code (720 atoms): 39 s on one H200.", "HSE06 single point of the host after the guest has left, in the dipole's cell, with a search for lower electronic states, in our DFT code (720 atoms): 41 s on one H100.", "r²SCAN relaxation of carriers that the clean core traps, in the dipole's cell, with a search for lower electronic states, in our DFT code, 2 runs (720 atoms): 547 to 781 s each on 16 vCPUs (AMD EPYC).", "HSE06 single point of carriers that the clean core traps, in the dipole's cell, with a search for lower electronic states, in our DFT code (720 atoms): 39 s on one H200.", "dielectric-dependent r²SCAN hybrid single point of the defect in the dipole's cell, with a search for lower electronic states, in our DFT code (721 atoms): 58 s on one H100.", "dielectric-dependent r²SCAN hybrid single point of the host alone in the dipole's cell, with a search for lower electronic states, in our DFT code (720 atoms): 57 s on one H200.", "r²SCAN relaxation of the host alone in the perfect supercell, with a search for lower electronic states, in our DFT code (768 atoms): 617 s on 16 vCPUs (AMD EPYC).", "r²SCAN relaxation of the defect in the perfect supercell, with a search for lower electronic states, in our DFT code, 35 runs (769 atoms): 26 to 64 s each on one H100.", "HSE06 single point of the defect in the perfect supercell, with a search for lower electronic states, in our DFT code, 4 runs (769 atoms): 45 to 46 s each on one H100.", "HSE06 single point of the host alone in the perfect supercell, with a search for lower electronic states, in our DFT code (768 atoms): 44 s on one H200.", "dielectric-dependent r²SCAN hybrid single point of the defect in the perfect supercell, with a search for lower electronic states, in our DFT code (769 atoms): 64 s on one H100.", "dielectric-dependent r²SCAN hybrid single point of the host alone in the perfect supercell, with a search for lower electronic states, in our DFT code (768 atoms): 69 s on one H200."]}